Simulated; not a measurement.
{"material": "amorphous Al₀.₆Ti₀.₄O₁.₇ on monolayer MoTe₂", "family": "amorphous insulators on monolayer channels", "design": {"channel": "MoTe2", "host": "Al", "guest": "Ti", "share": 0.4, "nitrogen": 0}, "what": "one periodic stack of amorphous Al₀.₆Ti₀.₄O₁.₇ and monolayer MoTe₂, with two interfaces", "formula": "Al34Mo12Ti23H8O101Te24", "method": "A stack is periodic, with one perfect trigonal prismatic sheet of 12 formula units between the two faces of a film of the insulator. The film was melted and quenched alone by the learned potential PET-MAD, with every mass set to 25 u, and four hydrogens on each face, which extra anions balance (two H₂O in an oxide). Restraints kept it within 21 Å, the anions apart, and each hydrogen on an anion near its face. That potential, with D3's dispersion, laid the sheet on the film and set the stack's height. Then r²SCAN+rVV10 relaxed its atoms for up to about eight steps at Γ, and r²SCAN at one other k-point lined up the sheet and the film's middle by the potentials at their atoms. The insulator's edges are medians over 6 cells of the glass alone, which PET-MAD quenched and r²SCAN relaxed. They are from PBE0 with 1/ε∞ of exact exchange, in one snapshot of PET-MAD's zero-point and 300 K vibrations. The sheet is cut from the 2H crystal, as r²SCAN+rVV10 relaxes that. Its edges are the free sheet's in HSE06, each moved as spin–orbit coupling moves r²SCAN's. The code is our DFT code, but for the crystal, the spin–orbit shifts and the glass's ε∞, which are VASP's.", "check_against_measurements": {"summary": "This method failed its check, against 20 barriers for holes by photoemission on MoS₂ and WS₂ of one or more layers. A change of insulator was 1.31 eV off (root mean square), where 0.5 was allowed and predicting no change gives 1.28. The values were 1.0 eV off, and the worst, one each of TiO₂ and ZnO, 2.5 eV. Three changes of channel on silica were 0.95 eV off, against 0.57. Six conduction edges by internal photoemission were from 0.4 eV too low to 1.4 eV too high. These figures are from before hydrogen was tethered to the anions in the melt. The channel's gap, which the barrier for electrons subtracts, is unchecked, as are the density, the permittivity and the bonds.", "properties": {}}, "caveats": ["The barriers rest on the dipoles of the film's faces, which the potential and the assumed amount of hydrogen set, and the standard errors leave that out. The potential feels no long-range field, and nothing keeps a film unpolarised. So a stack's barriers are for the film's middle, between faces whose own can differ by 2 eV. An insulator that is grown on a sheet may meet it quite differently, and its screening of the sheet's gap isn't included.", "A stack has a gap if r²SCAN gives it over 0.3 eV at its one k-point. The others are averaged in, and the mean is unsound if they are the majority.", "By our own rule, a cell is partly crystallised if its cations' strongest Bragg peak is over half a perfect crystal's. Glassy ones have 0.15 to 0.4 of it, and some lie between.", "The hybrid's gaps of these glasses can miss those of real films by about 2 eV either way. Silica's is 9.9 eV against a measured 8.9 (Afanas'ev and Stesmans, 2000).", "The quick quench leaves defects in some films, such as molecules of water, or silicon with under four anions."], "this_stack": {"electron_barrier_ev": 0.255, "hole_barrier_ev": 4.225, "r2scan_gap_at_one_k_point_ev": 0.454}, "mean_of_all_stacks": {"electron_barrier_ev": 0.632, "hole_barrier_ev": 3.848, "percent_with_a_gap": 100.0}, "partly_crystallised": false, "strongest_bragg_peak_of_the_cations": 0.184, "closest_pair_across_without_hydrogen": {"atoms": "Te–O", "angstrom": 3.03}, "hydrogens_on_no_anion": 0, "oxygens_with_two_or_more_hydrogens": 0, "quench_ps": 14.4, "structure_from_learned_potential": {"lattice_angstrom": [[12.271, 0.0, 0.0], [-6.135, 10.627, 0.0], [0.0, 0.0, 25.307]], "sites_fractional": [["Mo", 0.1596, 0.6456, 0.0761], ["Te", 0.8262, 0.3133, 0.0057], ["Te", 0.8258, 0.3125, 0.1482], ["Mo", 0.3265, 0.979, 0.0748], ["Te", 0.9919, 0.6438, 0.0047], ["Te", 0.9939, 0.6476, 0.1469], ["Mo", 0.1607, 0.1465, 0.0755], ["Te", 0.8242, 0.8117, 0.0043], ["Te", 0.8275, 0.813, 0.1472], ["Mo", 0.3269, 0.4804, 0.0759], ["Te", 0.9919, 0.1484, 0.0069], ["Te", 0.993, 0.1454, 0.1463], ["Mo", 0.4938, 0.8124, 0.0766], ["Te", 0.1596, 0.4794, 0.0049], ["Te", 0.1609, 0.4802, 0.1479], ["Mo", 0.4928, 0.3129, 0.0763], ["Te", 0.1581, 0.9792, 0.004], ["Te", 0.1587, 0.976, 0.1443], ["Mo", 0.6597, 0.6462, 0.0768], ["Te", 0.3273, 0.3139, 0.0047], ["Te", 0.3262, 0.3134, 0.1463], ["Mo", 0.8248, 0.9779, 0.0762], ["Te", 0.4944, 0.6465, 0.0051], ["Te", 0.4928, 0.6455, 0.1479], ["Mo", 0.6596, 0.1462, 0.0767], ["Te", 0.3268, 0.8108, 0.005], ["Te", 0.3261, 0.8136, 0.1466], ["Mo", 0.8267, 0.4793, 0.0772], ["Te", 0.4945, 0.1477, 0.0047], ["Te", 0.4909, 0.1449, 0.147], ["Mo", 0.9913, 0.8112, 0.0747], ["Te", 0.6611, 0.4798, 0.0066], ["Te", 0.6591, 0.4786, 0.148], ["Mo", 0.9933, 0.3153, 0.0769], ["Te", 0.6592, 0.9793, 0.0054], ["Te", 0.6597, 0.9795, 0.1477], ["O", 0.6911, 0.4687, 0.5427], ["O", 0.5032, 0.3086, 0.6962], ["Al", 0.9513, 0.8661, 0.7271], ["O", 0.6197, 0.8011, 0.79], ["O", 0.4469, 0.3768, 0.4795], ["Ti", 0.3138, 0.5442, 0.506], ["O", 0.4629, 0.8396, 0.7136], ["Al", 0.3525, 0.8227, 0.4389], ["O", 0.584, 0.6389, 0.3795], ["O", 0.5561, 0.4084, 0.3788], ["O", 0.6099, 0.0201, 0.6237], ["O", 0.4707, 0.6085, 0.4656], ["O", 0.3747, 0.6281, 0.7686], ["Al", 0.8325, 0.1431, 0.7565], ["Al", 0.161, 0.7926, 0.7266], ["Ti", 0.797, 0.8448, 0.6259], ["Ti", 0.3015, 0.1533, 0.2877], ["O", 0.2173, 0.7374, 0.5867], ["Al", 0.1556, 0.9775, 0.6461], ["O", 0.3536, 0.1221, 0.7728], ["O", 0.8642, 0.0954, 0.8176], ["Al", 0.6931, 0.5844, 0.5826], ["O", 0.4096, 0.9867, 0.4043], ["O", 0.0543, 0.2369, 0.5212], ["O", 0.4924, 0.0831, 0.7113], ["O", 0.8872, 0.424, 0.5326], ["Al", 0.5613, 0.7396, 0.4241], ["O", 0.192, 0.7864, 0.409], ["O", 0.4812, 0.9647, 0.8102], ["Al", 0.7675, 0.1584, 0.4718], ["O", 0.5661, 0.9865, 0.3202], ["O", 0.084, 0.2646, 0.2659], ["Al", 0.2135, 0.2827, 0.5047], ["O", 0.1885, 0.6787, 0.696], ["O", 0.3594, 0.3965, 0.6526], ["Ti", 0.1574, 0.6393, 0.3498], ["Al", 0.6568, 0.354, 0.4043], ["O", 0.3228, 0.3386, 0.7561], ["O", 0.8063, 0.4938, 0.7363], ["O", 0.6729, 0.0343, 0.7384], ["O", 0.5975, 0.2381, 0.3545], ["O", 0.6364, 0.0994, 0.4294], ["O", 0.1836, 0.1187, 0.2367], ["O", 0.1805, 0.4331, 0.8235], ["O", 0.7138, 0.5796, 0.4546], ["Ti", 0.4601, 0.4298, 0.7123], ["Al", 0.3013, 0.2182, 0.8031], ["O", 0.4141, 0.6886, 0.5618], ["O", 0.5479, 0.5733, 0.5815], ["Al", 0.1193, 0.6205, 0.6297], ["Al", 0.2789, 0.9259, 0.3575], ["O", 0.8722, 0.2028, 0.5763], ["Ti", 0.8607, 0.6084, 0.686], ["O", 0.9468, 0.9612, 0.5142], ["O", 0.8223, 0.471, 0.4065], ["O", 0.6394, 0.8079, 0.6266], ["O", 0.0687, 0.8892, 0.5927], ["O", 0.0459, 0.9967, 0.6851], ["O", 0.4672, 0.7991, 0.4005], ["O", 0.651, 0.139, 0.5234], ["Al", 0.9248, 0.0936, 0.5444], ["O", 0.2499, 0.1845, 0.5477], ["O", 0.3145, 0.7068, 0.8648], ["Ti", 0.075, 0.3861, 0.4349], ["O", 0.1395, 0.2365, 0.6296], ["Al", 0.8724, 0.9655, 0.4523], ["Ti", 0.9991, 0.3725, 0.548], ["O", 0.822, 0.7705, 0.6846], ["Ti", 0.772, 0.7031, 0.4106], ["Al", 0.3337, 0.7693, 0.5422], ["O", 0.3204, 0.0229, 0.3023], ["O", 0.7466, 0.4375, 0.2979], ["O", 0.2892, 0.1311, 0.6465], ["O", 0.9405, 0.9108, 0.789], ["Al", 0.3647, 0.1085, 0.7015], ["Al", 0.3313, 0.6808, 0.7109], ["Ti", 0.7088, 0.1661, 0.5919], ["Ti", 0.8613, 0.5495, 0.3402], ["O", 0.1943, 0.5287, 0.3098], ["Ti", 0.3202, 0.847, 0.8433], ["O", 0.0912, 0.3163, 0.373], ["O", 0.9104, 0.293, 0.456], ["O", 0.9669, 0.5974, 0.643], ["Ti", 0.5277, 0.3205, 0.5168], ["O", 0.2918, 0.9471, 0.8873], ["Ti", 0.4909, 0.6528, 0.6191], ["Al", 0.1319, 0.1013, 0.3925], ["Ti", 0.778, 0.3725, 0.7883], ["O", 0.2228, 0.2054, 0.3391], ["O", 0.2493, 0.406, 0.4553], ["Al", 0.5612, 0.0832, 0.3672], ["Ti", 0.9768, 0.0479, 0.8259], ["O", 0.3029, 0.796, 0.3273], ["O", 0.3265, 0.5928, 0.6548], ["Ti", 0.2028, 0.4114, 0.6464], ["Al", 0.2581, 0.0887, 0.4976], ["O", 0.5949, 0.5288, 0.2843], ["O", 0.3982, 0.3007, 0.8549], ["O", 0.4786, 0.7132, 0.296], ["O", 0.4223, 0.1387, 0.4973], ["Al", 0.5579, 0.9945, 0.6872], ["O", 0.454, 0.2775, 0.271], ["O", 0.1505, 0.3857, 0.7115], ["O", 0.2858, 0.4202, 0.5555], ["O", 0.2168, 0.8063, 0.7899], ["O", 0.6868, 0.2775, 0.6275], ["O", 0.7023, 0.5201, 0.6447], ["Al", 0.5821, 0.3719, 0.3098], ["Ti", 0.2001, 0.3536, 0.3193], ["Al", 0.4639, 0.8299, 0.3291], ["O", 0.9333, 0.1383, 0.7115], ["O", 0.9925, 0.0133, 0.8944], ["Al", 0.1755, 0.3373, 0.774], ["Ti", 0.465, 0.563, 0.3064], ["O", 0.2948, 0.6862, 0.4802], ["O", 0.4165, 0.9095, 0.5013], ["Ti", 0.5069, 0.4686, 0.8513], ["O", 0.3353, 0.4503, 0.2683], ["Al", 0.0087, 0.1136, 0.6619], ["O", 0.0875, 0.4603, 0.6112], ["O", 0.1515, 0.9231, 0.4934], ["O", 0.9736, 0.0412, 0.4015], ["O", 0.8402, 0.4548, 0.8519], ["Ti", 0.8205, 0.5054, 0.4936], ["O", 0.8529, 0.2929, 0.7656], ["O", 0.2379, 0.937, 0.692], ["O", 0.2103, 0.1673, 0.4528], ["O", 0.5292, 0.6076, 0.6945], ["O", 0.726, 0.8285, 0.4356], ["O", 0.8123, 0.0489, 0.4901], ["O", 0.1247, 0.4757, 0.5046], ["O", 0.5487, 0.5221, 0.7802], ["Al", 0.5651, 0.899, 0.7747], ["Ti", 0.9851, 0.8336, 0.5324], ["O", 0.9365, 0.8008, 0.4377], ["O", 0.6541, 0.5234, 0.8861], ["Al", 0.6019, 0.3521, 0.639], ["Al", 0.3114, 0.2642, 0.6082], ["Al", 0.5128, 0.0665, 0.4797], ["O", 0.3625, 0.4607, 0.3647], ["O", 0.6489, 0.3221, 0.4708], ["O", 0.0269, 0.6327, 0.3175], ["O", 0.8102, 0.7448, 0.5746], ["O", 0.0975, 0.5283, 0.4029], ["Ti", 0.4682, 0.4791, 0.4184], ["Al", 0.497, 0.1102, 0.7822], ["Al", 0.5369, 0.6569, 0.7615], ["O", 0.8157, 0.6675, 0.3451], ["O", 0.9346, 0.6625, 0.5149], ["Al", 0.0968, 0.8528, 0.4305], ["O", 0.4301, 0.5546, 0.867], ["O", 0.9011, 0.0167, 0.6098], ["O", 0.0028, 0.7553, 0.724], ["O", 0.1659, 0.9727, 0.3831], ["O", 0.4821, 0.3095, 0.5895], ["O", 0.139, 0.1819, 0.8026], ["Al", 0.3131, 0.5749, 0.8356], ["O", 0.6178, 0.252, 0.802], ["H", 0.1381, 0.1649, 0.2415], ["H", 0.677, 0.5943, 0.2971], ["H", 0.9993, 0.213, 0.2788], ["H", 0.2394, 0.5631, 0.2771], ["H", 0.9274, 0.4895, 0.8612], ["H", 0.7195, 0.502, 0.88], ["H", 0.9819, 0.0647, 0.9207], ["H", 0.3224, 0.9867, 0.9211]]}, "structure_after_r2scan": {"lattice_angstrom": [[12.271, 0.0, 0.0], [-6.135, 10.627, 0.0], [0.0, 0.0, 25.307]], "sites_fractional": [["Mo", 0.1353, 0.5943, 0.0812], ["Te", 0.8003, 0.2585, 0.0109], ["Te", 0.8, 0.26, 0.1548], ["Mo", 0.3, 0.9239, 0.0816], ["Te", 0.9655, 0.5906, 0.0103], ["Te", 0.9667, 0.5928, 0.152], ["Mo", 0.1367, 0.0938, 0.082], ["Te", 0.7983, 0.7589, 0.0091], ["Te", 0.7996, 0.757, 0.1533], ["Mo", 0.2992, 0.4259, 0.081], ["Te", 0.9656, 0.094, 0.0146], ["Te", 0.9665, 0.0915, 0.1524], ["Mo", 0.4666, 0.761, 0.0815], ["Te", 0.1326, 0.4263, 0.0103], ["Te", 0.136, 0.4298, 0.1531], ["Mo", 0.4658, 0.2602, 0.0819], ["Te", 0.1336, 0.926, 0.011], ["Te", 0.1309, 0.9215, 0.1513], ["Mo", 0.6356, 0.5928, 0.0811], ["Te", 0.3003, 0.2596, 0.0097], ["Te", 0.301, 0.2627, 0.1524], ["Mo", 0.7966, 0.9216, 0.0824], ["Te", 0.4676, 0.5934, 0.0105], ["Te", 0.468, 0.5935, 0.1514], ["Mo", 0.6359, 0.0933, 0.0828], ["Te", 0.3009, 0.7599, 0.0098], ["Te", 0.3004, 0.7592, 0.1533], ["Mo", 0.7992, 0.4233, 0.082], ["Te", 0.4686, 0.0933, 0.0117], ["Te", 0.4657, 0.0925, 0.1529], ["Mo", 0.9635, 0.7578, 0.0804], ["Te", 0.6334, 0.4241, 0.0108], ["Te", 0.6336, 0.4257, 0.1527], ["Mo", 0.9667, 0.2632, 0.0832], ["Te", 0.6338, 0.9268, 0.0108], ["Te", 0.6324, 0.9247, 0.1539], ["O", 0.6955, 0.4833, 0.5376], ["O", 0.5259, 0.3403, 0.6956], ["Al", 0.9537, 0.8738, 0.7261], ["O", 0.624, 0.814, 0.7893], ["O", 0.4558, 0.3918, 0.477], ["Ti", 0.3188, 0.5563, 0.5027], ["O", 0.468, 0.8492, 0.7124], ["Al", 0.3537, 0.8313, 0.4415], ["O", 0.5984, 0.6677, 0.3752], ["O", 0.5775, 0.4292, 0.3745], ["O", 0.6089, 0.0293, 0.6204], ["O", 0.477, 0.6231, 0.4637], ["O", 0.3795, 0.6347, 0.7669], ["Al", 0.8382, 0.1534, 0.7548], ["Al", 0.1576, 0.792, 0.7272], ["Ti", 0.8051, 0.858, 0.6239], ["Ti", 0.3289, 0.1694, 0.2966], ["O", 0.2275, 0.7501, 0.5892], ["Al", 0.1545, 0.9811, 0.6423], ["O", 0.3538, 0.1268, 0.7701], ["O", 0.8691, 0.1083, 0.8163], ["Al", 0.7001, 0.5997, 0.5774], ["O", 0.4123, 0.9943, 0.412], ["O", 0.0555, 0.2506, 0.5231], ["O", 0.492, 0.088, 0.7091], ["O", 0.8868, 0.4305, 0.5329], ["Al", 0.5653, 0.7557, 0.4229], ["O", 0.1964, 0.7994, 0.4107], ["O", 0.4871, 0.9782, 0.8093], ["Al", 0.7667, 0.1765, 0.4661], ["O", 0.5729, 0.9985, 0.3218], ["O", 0.0986, 0.2616, 0.2683], ["Al", 0.2143, 0.2963, 0.5052], ["O", 0.1909, 0.6814, 0.6976], ["O", 0.368, 0.4075, 0.6502], ["Ti", 0.1678, 0.6536, 0.3457], ["Al", 0.676, 0.3716, 0.3997], ["O", 0.3282, 0.3486, 0.7537], ["O", 0.8069, 0.5013, 0.7312], ["O", 0.6778, 0.0457, 0.7362], ["O", 0.6233, 0.2656, 0.3474], ["O", 0.637, 0.1231, 0.4237], ["O", 0.2008, 0.077, 0.2517], ["O", 0.1831, 0.4407, 0.8209], ["O", 0.6941, 0.596, 0.4488], ["Ti", 0.4693, 0.4451, 0.712], ["Al", 0.3054, 0.2275, 0.8002], ["O", 0.4261, 0.7044, 0.5623], ["O", 0.5533, 0.5839, 0.5796], ["Al", 0.1275, 0.6298, 0.6303], ["Al", 0.2894, 0.9402, 0.3626], ["O", 0.8706, 0.2123, 0.5755], ["Ti", 0.8663, 0.6198, 0.6828], ["O", 0.9458, 0.9764, 0.5117], ["O", 0.836, 0.4997, 0.4062], ["O", 0.6476, 0.8199, 0.6261], ["O", 0.066, 0.8989, 0.5887], ["O", 0.0489, 0.003, 0.6827], ["O", 0.4637, 0.8068, 0.4006], ["O", 0.6512, 0.1525, 0.5192], ["Al", 0.9226, 0.1062, 0.5432], ["O", 0.2583, 0.2012, 0.5471], ["O", 0.3168, 0.7158, 0.8603], ["Ti", 0.0772, 0.4024, 0.4319], ["O", 0.149, 0.2445, 0.6295], ["Al", 0.876, 0.9866, 0.4498], ["Ti", 0.0062, 0.3839, 0.5491], ["O", 0.8282, 0.7798, 0.6816], ["Ti", 0.7761, 0.7252, 0.4075], ["Al", 0.3442, 0.7832, 0.5447], ["O", 0.3905, 0.0743, 0.3248], ["O", 0.768, 0.4689, 0.295], ["O", 0.2951, 0.1334, 0.646], ["O", 0.9404, 0.9222, 0.7866], ["Al", 0.3523, 0.0902, 0.7013], ["Al", 0.3376, 0.6898, 0.7103], ["Ti", 0.707, 0.1755, 0.5879], ["Ti", 0.8768, 0.5785, 0.3388], ["O", 0.1985, 0.539, 0.3071], ["Ti", 0.325, 0.8588, 0.8433], ["O", 0.1025, 0.3318, 0.3729], ["O", 0.9103, 0.3096, 0.4495], ["O", 0.9774, 0.6131, 0.6412], ["Ti", 0.5352, 0.333, 0.5141], ["O", 0.2927, 0.9471, 0.8907], ["Ti", 0.4983, 0.6633, 0.6184], ["Al", 0.139, 0.1165, 0.3919], ["Ti", 0.7832, 0.3832, 0.7844], ["O", 0.2421, 0.2231, 0.3422], ["O", 0.2441, 0.4179, 0.4561], ["Al", 0.5529, 0.1024, 0.3596], ["Ti", 0.9815, 0.0597, 0.8246], ["O", 0.3088, 0.8172, 0.3274], ["O", 0.3328, 0.603, 0.6537], ["Ti", 0.2132, 0.4217, 0.6445], ["Al", 0.263, 0.104, 0.4968], ["O", 0.605, 0.5478, 0.2817], ["O", 0.4051, 0.3103, 0.851], ["O", 0.4767, 0.7238, 0.2962], ["O", 0.4273, 0.1532, 0.4946], ["Al", 0.5629, 0.0035, 0.6849], ["O", 0.4653, 0.2976, 0.2705], ["O", 0.1569, 0.3959, 0.709], ["O", 0.2866, 0.4359, 0.5545], ["O", 0.2251, 0.825, 0.7883], ["O", 0.6928, 0.2903, 0.6246], ["O", 0.7161, 0.5378, 0.6382], ["Al", 0.602, 0.3961, 0.3051], ["Ti", 0.2115, 0.3618, 0.3186], ["Al", 0.468, 0.8439, 0.3287], ["O", 0.9397, 0.1475, 0.7104], ["O", 0.0107, 0.0288, 0.8909], ["Al", 0.1807, 0.3462, 0.7714], ["Ti", 0.4742, 0.5792, 0.3071], ["O", 0.2969, 0.6961, 0.483], ["O", 0.4235, 0.9203, 0.5036], ["Ti", 0.5115, 0.4784, 0.8512], ["O", 0.3431, 0.4591, 0.2709], ["Al", 0.0153, 0.1237, 0.6606], ["O", 0.0936, 0.4706, 0.6113], ["O", 0.1545, 0.9395, 0.4915], ["O", 0.9798, 0.0542, 0.399], ["O", 0.8475, 0.4677, 0.8466], ["Ti", 0.8285, 0.5104, 0.4921], ["O", 0.8583, 0.3038, 0.7616], ["O", 0.2301, 0.9309, 0.6882], ["O", 0.2112, 0.1809, 0.4532], ["O", 0.5375, 0.6219, 0.6939], ["O", 0.7308, 0.8493, 0.434], ["O", 0.8167, 0.071, 0.4864], ["O", 0.12, 0.4872, 0.5035], ["O", 0.5549, 0.5339, 0.7797], ["Al", 0.57, 0.912, 0.774], ["Ti", 0.9823, 0.8446, 0.5276], ["O", 0.9404, 0.8132, 0.4387], ["O", 0.6574, 0.5346, 0.8867], ["Al", 0.6134, 0.3701, 0.637], ["Al", 0.3215, 0.2705, 0.6093], ["Al", 0.5105, 0.0733, 0.4744], ["O", 0.3846, 0.4788, 0.3675], ["O", 0.6605, 0.3431, 0.4668], ["O", 0.0408, 0.6578, 0.3155], ["O", 0.812, 0.7608, 0.5696], ["O", 0.1063, 0.5477, 0.4005], ["Ti", 0.5044, 0.5043, 0.4177], ["Al", 0.5011, 0.1208, 0.7801], ["Al", 0.5429, 0.6683, 0.762], ["O", 0.8282, 0.694, 0.3436], ["O", 0.9332, 0.6722, 0.5127], ["Al", 0.1004, 0.8657, 0.4292], ["O", 0.4341, 0.5647, 0.8644], ["O", 0.9061, 0.0306, 0.6083], ["O", 0.0017, 0.7602, 0.7254], ["O", 0.1711, 0.985, 0.3804], ["O", 0.4907, 0.3205, 0.5878], ["O", 0.1431, 0.1907, 0.7989], ["Al", 0.3151, 0.5822, 0.8338], ["O", 0.6225, 0.2636, 0.7975], ["H", 0.1409, 0.1052, 0.2445], ["H", 0.689, 0.6181, 0.2889], ["H", 0.0111, 0.2125, 0.2782], ["H", 0.2364, 0.566, 0.2724], ["H", 0.9201, 0.4761, 0.865], ["H", 0.7198, 0.5081, 0.8835], ["H", 0.9936, 0.0609, 0.9231], ["H", 0.2345, 0.9446, 0.9172]]}, "definitions": "The barrier for holes is the channel's valence edge less the insulator's, and that for electrons is the insulator's conduction edge less the channel's. By our own rule, the glass's valence edge passes over one filled level for every 20 anions, which in oxides usually puts it 0.2 to 0.7 eV under the highest, and with nitrogen can put it further. Its conduction edge passes over up to as many empty levels that are spread over fewer than ten atoms.", "run_times": ["r²SCAN and HSE06 on the channel in our DFT code, 2 runs (3 to 12 atoms): 17 to 235 s each on 16 vCPUs (AMD EPYC, Intel Xeon).", "melt, quench and vibrations of the glass with PET-MAD, 6 runs (116 atoms): 2,642 to 3,675 s each on 4 vCPUs (AMD EPYC).", "r²SCAN relaxation of the glass in our DFT code, 6 runs (116 atoms): 158 to 396 s each on 16 vCPUs (AMD EPYC, Intel Xeon).", "levels of the glass in our DFT code, once with HSE06 and twice with dielectric-dependent PBE0, 6 runs (116 atoms): 231 to 496 s each on 16 vCPUs (AMD EPYC, Intel Xeon).", "melt and quench of the film with PET-MAD, 16 runs (166 atoms): 1,756 to 3,753 s each on 4 vCPUs (AMD EPYC, Intel Xeon).", "relaxation of the sheet on the film with PET-MAD and D3, 16 runs (202 atoms): 472 to 1,254 s each on 4 vCPUs (AMD EPYC).", "r²SCAN+rVV10 relaxation of the stack in our DFT code, 16 runs (202 atoms): 132 to 558 s each on 16 vCPUs (AMD EPYC, Intel Xeon)."]}